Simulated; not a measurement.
{"formula": "SbP5O15", "space_group": "P2_1/m", "property": "Mössbauer parameters", "of": {"nucleus": "121Sb"}, "method": {"name": "r²SCAN+rVV10", "program": "dft", "known_error": "In our tests its isomer shifts missed 16 measured ones by 0.5 mm/s on average, and its quadrupole couplings missed 83 measured ones of various elements, three of them Sb's, by 10% in the median."}, "notes": ["The parameters are for atoms at rest. Velocities are for the γ ray of 37.13 keV. The coupling is eQVzz, for the ground level's tabulated quadrupole moment Q of −543 mb (Stone, IAEA, INDC(NDS)-0833, 2021).", "The isomer shift is against InSb, from the density at the nucleus by a straight line that is fitted to the measured shifts of 16 sites. In our tests that line put InSb itself at +0.47 mm/s, and not at zero. How well it ranks similar crystals hasn't been tested.", "Spin–orbit coupling is left out, which can move the gradients at and beside Sb. In our tests it moved some heavy elements' by next to nothing, and Bi's in Bi₂Se₃ by over half.", "The remaining notes are on the crystal's structure and ground state.", "The gap in r²SCAN+rVV10 is typically 20 to 30% too narrow, by our tests."], "caution": "The crystal's structure or ground state is in some doubt; see the notes after the results.", "structure": {"cell": {"a": 5.253, "b": 13.673, "c": 7.707, "beta": 102.22}, "sites": [["Sb", "2a", 0, 0, 0], ["P", "2e", 0.1876, 0.25, 0.4281], ["P", "4f", 0.1755, 0.082, 0.6611], ["P", "4f", 0.4907, 0.1416, 0.0107], ["O", "2e", 0.0494, 0.25, 0.2421], ["O", "2e", 0.4703, 0.25, 0.494], ["O", "2e", 0.5024, 0.25, 0.0783], ["O", "4f", 0.0407, 0.5635, 0.2271], ["O", "4f", 0.0543, 0.1614, 0.5297], ["O", "4f", 0.2368, 0.601, 0.9392], ["O", "4f", 0.2974, 0.5038, 0.6049], ["O", "4f", 0.3038, 0.0848, 0.0991], ["O", "4f", 0.3925, 0.1461, 0.8085]], "relaxed_in": "r²SCAN+rVV10", "starting_structure": "a calculated one from the Alexandria database"}, "values": {"sites": {"Sb": {"isomer_shift_mm_per_s": 9.52, "quadrupole_coupling_mm_per_s": 7.57, "Vzz_1e21_V_per_m2": -17.3, "asymmetry": 0.31, "Vzz_axis": "at 14° to its shortest bond (to O)"}}}, "ground_state": {"method": "r²SCAN+rVV10", "program": "dft", "energy_above_hull_meV_per_atom": 96, "magnetic_order": "none"}, "notes_on_the_results": {"notes": ["By Löwdin's projections, Sb's valence shell holds 0.92 s and 1.66 p electrons, of which the p orbital along the axis of Vzz holds 0.57 electrons, and the two across it 0.55 each on average. These counts move charge from anions to cations, so they compare only between sites with like neighbours, and to about 0.03 electron. In our tests an imbalance of under 0.2 electron followed the gradient poorly. In a few test crystals an s electron was worth about −19 mm/s of shift, and a p electron +1.", "The remaining notes are on the crystal's structure and ground state.", "The crystal's relaxation moved far from the starting structure."]}, "run_times": {"this_property": ["r²SCAN+rVV10 single point with electric field gradients (42 atoms, 80 k-points): 30 s on 16 vCPUs (Intel Xeon).", "r²SCAN+rVV10 single point (42 atoms, 80 k-points): 43 s on 16 vCPUs (Intel Xeon).", "Together these used 19 vCPU-minutes."]}}